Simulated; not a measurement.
{"step": "ZrHBr3* + H* → ZrBr3* + H2*", "face": "D0₂₃-ZrAl₃(110)", "about": "Part of a network of reactions for the thermal atomic layer deposition of ZrAl3 on itself. The slab was cut from the crystal at rev-vdW-DF2's lattice (a = 4.007, c = 17.296 Å), and is 8.6 Å thick, with its lowest 57% of atoms held and Al outermost. In rev-vdW-DF2 it had the lowest surface energy of 26 endings of 5 low-index faces that aren't polar, each in its smallest cell, at chemical potentials midway between those of the film's equilibria with its two neighbouring solids. In rev-vdW-DF2's tests of this slab with Cl, CO and an adatom, a finer k-mesh than the energies' moved an energy of adsorption by up to 0.03 eV (1.9%), a wider cell (where the site was the same) by 0.01 eV (0.7%), and more held layers by 0.05 eV (3.6%), where the percentages are of those energies' mean size. The film is taken to be this form of the crystal, though it may grow in another, or be amorphous.", "method": "Plane-wave PAW DFT in our DFT code. rev-vdW-DF2 made the structures and vibrations, from starts that learned potentials proposed, and r²SCAN+rVV10, optB88-vdW and RPBE are single points on those structures. optB88-vdW is close kin to rev-vdW-DF2, so their agreement shows little, and RPBE has no dispersion, so it binds large fragments too weakly. A star marks what is adsorbed. Each fragment is alone in its cell on a clean face, where a film that grows is crowded and rough. Energies are electronic, with no zero-point energy unless they say so. The slab is Al66Zr18, with its lowest 48 atoms held, in a cell of 1.47 nm² by 27.5 Å, with a dipole correction. Its k-mesh is 2×2 shifted for structures and 3×3 shifted for energies, which are extrapolated from a Gaussian smearing of 0.2 eV. Each energy had a search for lower electronic states. rev-vdW-DF2's also tested for a magnet, and the other methods have spin only where it found one. Wavenumbers are with the slab held still, so by the reduced mass the stretch of a bond to one of its atoms is too low, by up to about half where that atom is much the lighter. Reactants and products are each at their lowest found, and apart, from runs that aren't among those timed here. For a metal complex that any cycle doses, a whole silane, H2, O2, O3 and N2O, that is only among the forms in which it lands from the gas. Atoms count as bonded within 1.22 times the sum of their covalent radii plus 0.1 Å, and hollows of different stacking aren't told apart.", "search": "The learned potential PET-MAD began 18 scans and 40 guesses with the bonds half made, and refined the lowest, which it also tried at 24 other places. Another learned potential climbed from 32 copies of the lowest tops. DFT tried 2 of the lowest paths, and a lower one may exist. Moves between sites and conformers are taken to be faster than the step. One calculator jumped between all these structures, which is the likely cause of any warning on its trajectory's energy.", "known_errors": ["Against 15 barriers of small molecules on Ru, Rh, Ir and NiAl, derived from measurements (three are those of functionals that match molecular beams, one of them RPBE), the mean absolute error was 0.41 eV (46% of the mean size) in rev-vdW-DF2, 0.50 (55%) in r²SCAN+rVV10, 0.35 (39%) in optB88-vdW and 0.16 (18%) in RPBE. On average rev-vdW-DF2 put the 7 from the gas 0.56 eV (77%) too low, the 5 splittings on the surface 0.29 eV (31%) too low and the 3 recombinations 0.28 eV (22%) too high. In rev-vdW-DF2, 29 differences between them of over 0.2 eV (0.87 on average) were 58% off, and 86% had the right sign. So rev-vdW-DF2 missed our pass mark (0.2 eV and 25%, with differences under 50% off and 85% right in sign). RPBE met it. Trends between faces are barely tested. No measured case had a halogen, a precursor or a large ligand, or was on Mo or a silicide.", "In all 26 whole reactions that were checked against tabulated enthalpies (of metal halides, carbonyls and RuO₄), all four methods put the way from the gaseous precursor to the film too far uphill, by a mean 1.6 to 1.9 eV a molecule (47% to 57% of the mean size). Their spread doesn't show this error, and how it's shared among the steps is unknown.", "A random 162 steps were searched again on PET-MAD alone, about three times as hard and from another seed. In rev-vdW-DF2 its top was over 0.1 eV lower (about 14% of a typical barrier) in 24, and that much higher in 11. Only 10 of the lower ones were converged saddles that lead to the products, and those were at most 0.5 eV lower.", "As a test of the program alone, VASP made r²SCAN+rVV10 single points on the same structures for 1099 steps of smaller fragments without spin. Its barriers differed from our DFT code's by a mean 0.004 eV (0.6% of their mean size), and by at most 0.03."], "outcome": "On the lowest proposed path DFT couldn't converge this step's saddle, so the barrier is only an estimate, which may be too high or too low. The top is no stationary point: DFT relaxed it with its reacting coordinates held where PET-MAD's path was highest, and with springs on any other bond within the adsorbate that was about to part. Its distances from the slab were held too, as a first relaxation slid away from that point or was otherwise unsound. ", "reaction_energy_eV": {"rev-vdW-DF2": 1.02, "r²SCAN+rVV10": 1.19, "optB88-vdW": 1.02, "RPBE": 0.85, "range": "0.34 eV, 33% of their mean size (0.17 eV without RPBE)", "signs": "agree"}, "in_rev-vdW-DF2": {"apart": {"ZrHBr3*": "Zr to 4 Al and 1 Zr; Br to 1 Al (×3); H to 1 Al", "H*": "H to 2 Al", "ZrBr3*": "Zr to 4 Al and 1 Zr; Br to 1 Al (×3)", "H2*": "no bond to the slab"}, "at_the_top": {"bonds_to_the_slab_Å": {"Zr1–Al(s)": [2.75, 2.89, 2.95, 3.02, 3.05], "Zr1–Zr(s)": [3.76], "Br2–Al(s)": [2.58], "Br3–Al(s)": [2.54], "Br4–Al(s)": [2.65], "H5–Zr(s)": [1.99], "H6–Zr(s)": [2.0]}, "own_bonds_Å": {"Zr1–Br2": 2.71, "Zr1–Br3": 2.77, "Zr1–Br4": 2.64, "H5–H6": 0.94}, "bader_charge_e": -1.26, "bader_charges_e": {"Zr1": 1.32, "Br2": -0.71, "Br3": -0.71, "Br4": -0.69, "H5": -0.22, "H6": -0.25}, "work_function_eV": {"clean": 4.21, "with_it": 4.51}, "d_band_centre_of_the_bonded_atoms_when_clean_eV": 1.24, "largest_move_of_a_slab_atom_Å": 0.32, "wavenumbers_cm-1": "69i 33 48 51 69 83 96 102 123 165 172 197 245 410 523 920 1481 1686"}}, "run_times": ["a search for a fragment's poses with the learned potential PET-MAD (89 atoms): 512 s on 16 vCPUs (AMD EPYC).", "a search for a step's saddles with the learned potential PET-MAD (90 atoms): 2,675 s on 16 vCPUs (AMD EPYC).", "rev-vdW-DF2 search for a saddle and its ends in our DFT code, with the learned potential PET-MAD choosing the steps, 2 runs (90 atoms): 1,236 to 2,951 s each on 16 vCPUs (AMD EPYC, Intel Xeon).", "rev-vdW-DF2 relaxation of a slab in our DFT code (84 atoms): 34 s on 16 vCPUs (Intel Xeon).", "rev-vdW-DF2 single point on a slab in our DFT code, with a search for lower electronic states, 3 runs (84 to 90 atoms): 20 to 837 s each on 16 vCPUs (AMD EPYC, Intel Xeon).", "r²SCAN+rVV10 single point on a slab in our DFT code, with a search for lower electronic states, 2 runs (84 to 90 atoms): 112 to 164 s each on 16 vCPUs (AMD EPYC, Intel Xeon).", "optB88-vdW single point on a slab in our DFT code, with a search for lower electronic states, 2 runs (84 to 90 atoms): 48 to 71 s each on 16 vCPUs (AMD EPYC).", "RPBE single point on a slab in our DFT code, with a search for lower electronic states, 2 runs (84 to 90 atoms): 30 s each on 16 vCPUs (AMD EPYC).", "searches for saddles and their ends with a learned potential, and not DFT (90 atoms): 32 s on one shared H100.", "rev-vdW-DF2 relaxation of a held top in our DFT code, with the learned potential PET-MAD choosing the steps (90 atoms): 45 s on 16 vCPUs (AMD EPYC).", "rev-vdW-DF2 force constants of an adsorbate by finite differences in our DFT code (90 atoms): 1,506 s on 16 vCPUs (Intel Xeon)."]}